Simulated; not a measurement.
{"formula": "Ba2Sc2Mg15", "space_group": "R-3m", "property": "relaxed structure and formation energy", "method": {"name": "r²SCAN", "program": "dft", "known_error": "On alloys and other crystals with few anions or none in our tests, it missed measured formation enthalpies by 0.05 eV per atom and volumes by 1.5% on average. Its competing phases and elements may have used any of our builds. Put on one zero, their energies agreed within 0.13 meV per atom in nine of ten, but about one magnetic run in fifty ended in another state."}, "notes": ["A learned potential took the relaxation's first steps, and DFT finished it. No distortion of lower symmetry was looked for, except any that an order of spins or orbitals brings, so the crystal may be unstable against one.", "The hull is built from a list of measured and predicted phases of these elements, in the same method. Most of those were relaxed by a learned potential and then loosely by DFT, which in a few left the potential's cell as it was.", "In our tests the cohesive energies of 22 transition metals missed by 0.4 eV per atom on average, and a compound carries its elements' errors in proportion.", "The states at the Fermi level are averaged over about 0.1 eV.", "A label such as Mg1 counts that element's sites, in the structure's order.", "The formation energy is relative to bcc Ba, hcp Sc (ferromagnetic in r²SCAN, unlike the real metal; the moments lower that metal by about 40 meV per Sc atom) and hcp Mg.", "Our list of phases has no other structure of this formula, so none was compared.", "r²SCAN can give a metal moments that are too large, or that the real one lacks, and can choose the wrong order."], "caution": "Some of these results are doubtful; see the notes after them.", "structure": {"cell": {"a": 10.71, "c": 15.515}, "sites": [["Ba", "6c", 0, 0, 0.3393], ["Sc", "6c", 0, 0, 0.0966], ["Mg", "9d", 0.5, 0, 0.5], ["Mg", "18f", 0.2865, 0, 0], ["Mg", "18h", 0.1652, 0.8348, 0.1821]], "relaxed_in": "r²SCAN", "before_relaxation": {"source": "a calculated one from the Alexandria database", "space_group": "R-3m", "cell": {"a": 10.678, "c": 15.638}, "sites": [["Ba", "6c", 0, 0, 0.3381], ["Sc", "6c", 0, 0, 0.0962], ["Mg", "9d", 0.5, 0, 0.5], ["Mg", "18f", 0.2858, 0, 0], ["Mg", "18h", 0.1657, 0.8343, 0.1838]]}}, "values": {"formation_energy_eV_per_atom": -0.038, "energy_above_hull_meV_per_atom": 27, "cohesive_energy_eV_per_atom": 2.03, "band_gap_eV": 0.0, "states_at_fermi_level_per_eV_per_atom": 0.63, "unenhanced_sommerfeld_coefficient_mJ_per_K2_per_mol_of_atoms": 1.49, "density_g_per_cm3": 2.36, "volume_Å3_per_atom": 27.04, "magnetic_order": "ferromagnetic", "kind_of_order_is_decided_in_this_method": false, "net_moment_μB_per_formula_unit": 1.71, "dimensions_of_bonding": 3, "is_polar": false, "nearest_neighbours_Å": {"Sc–Sc": 3.0, "Mg–Mg": 3.04, "Ba–Sc": 3.77}, "neighbours": {"Ba": "1 Sc at 3.77 Å and 18 Mg at 3.85 to 4.15 Å", "Sc": "1 Sc at 3.00 Å, 12 Mg (3 at 3.28, 3 at 3.34 and 6 at 3.42 Å) and 1 Ba at 3.77 Å", "Mg1": "8 Mg (4 at 3.04 and 4 at 3.09 Å), 2 Sc at 3.28 Å and 2 Ba at 4.09 Å [icosahedron]", "Mg2": "8 Mg at 3.04 to 3.28 Å, 2 Sc at 3.42 Å and 2 Ba at 3.85 Å [distorted icosahedron]", "Mg3": "8 Mg at 3.09 to 3.28 Å, 1 Sc at 3.34 Å and 3 Ba (1 at 3.85, 1 at 3.92 and 1 at 4.15 Å)"}, "lowest_mixture_of_other_formulas": [{"formula": "Ba2Mg17", "space_group": "R-3m", "share_of_atoms": 0.571, "formation_energy_eV_per_atom": -0.068, "structure_is_from": "the Materials Project"}, {"formula": "Ba6Mg23", "space_group": "Fm-3m", "share_of_atoms": 0.218, "formation_energy_eV_per_atom": -0.084, "structure_is_from": "the Materials Project"}, {"formula": "ScMg", "space_group": "Pm-3m", "share_of_atoms": 0.21, "formation_energy_eV_per_atom": -0.039, "structure_is_from": "the Materials Project"}], "energy_above_that_mixture_meV_per_atom": 27}, "notes_on_the_results": {"notes": ["The relaxed crystal is itself among the listed phases, one from Alexandria.", "The magnetic order is undecided, since the lowest states are too close to rank with confidence."]}, "run_times": {"relaxation_and_ground_state": ["The learned potential PET-MAD, first guess at the structure, which DFT may not use (19 atoms): 10 s on 4 vCPUs (AMD EPYC).", "r²SCAN single point, 2 runs (19 atoms): 14 s (80 k-points, light settings) and 29 s (3×3×3 k-mesh, spin-polarised) on 4 vCPUs (AMD EPYC).", "r²SCAN single point, 11 runs (spin-polarised): from 10 s (19 atoms, 80 k-points, light settings) to 79 s (38 atoms, 108 k-points) on 16 vCPUs (AMD EPYC), summing to 5.7 min.", "r²SCAN relaxation (19 atoms, 108 k-points, spin-polarised, 4 steps): 19 s on 16 vCPUs (AMD EPYC).", "r²SCAN single point (19 atoms, 80 k-points, spin-polarised, light settings): 62 s on 16 vCPUs (AMD EPYC).", "r²SCAN single point with band energies (19 atoms, 6×6×6 k-mesh, bands at 69 k-points, spin-polarised): 43 s on 16 vCPUs (AMD EPYC).", "Together these used 2.1 vCPU-hours."]}}